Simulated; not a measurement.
{"formula": "Ba3Pd2Ag", "space_group": "R-3c", "property": "electric field gradients and quadrupole couplings", "method": {"name": "r²SCAN", "program": "our DFT code", "known_error": "In our tests on 74 crystals, 83 quadrupole couplings of various elements lay typically 10% from the measured ones, and within 25% four times in five, though small ones can be far off."}, "notes": ["The gradients are for atoms at rest. Vzz is the tensor's principal value of largest size. A coupling is the size of eQVzz/h, for the isotope's tabulated quadrupole moment Q (Stone, IAEA, INDC(NDS)-0833, 2021).", "The gradient at Pd is what is left of large parts that cancel. In our repeats of gradients over 0.3 × 10²¹ V/m² that passed our other checks, our DFT code's and VASP's sizes differed by over a quarter at 3 of 36 sites of Pd and 12 of 55 of Pt."], "caution": "Some of these results are doubtful; see the notes after them.", "structure": {"cell": {"a": 9.119, "c": 16.433}, "sites": [["Ba", "18e", 0.3213, 0, 0.25], ["Pd", "12c", 0, 0, 0.1662], ["Ag", "6b", 0, 0, 0]], "relaxed_in": "r²SCAN", "starting_structure": "a calculated one from the Alexandria database"}, "values": {"sites": {"Ba": {"Vzz_1e21_V_per_m2": 10.4, "asymmetry": 0.3, "Vzz_axis": "along c", "isotope": "137Ba", "quadrupole_coupling_size_MHz": 59.5, "highest_NQR_line_MHz": 30.2}, "Pd": {"Vzz_1e21_V_per_m2": -14.3, "asymmetry": 0.0, "isotope": "105Pd", "quadrupole_coupling_size_MHz": 228, "highest_NQR_line_MHz": 68.5}, "Ag": {"Vzz_1e21_V_per_m2": -18.2, "asymmetry": 0.0}}}, "ground_state": {"method": "r²SCAN", "program": "our DFT code", "energy_above_hull_meV_per_atom": 27, "magnetic_order": "none"}, "notes_on_the_results": {"notes": ["At Pd and Ag, a coarser mesh of k-points may change the gradient by up to a quarter, or by 0.04 × 10²¹ V/m² where it is small."]}, "run_times": {"this_property": ["Our DFT code, r²SCAN single point with electric field gradients, 2 runs (12 atoms): 16 s (7×7×7 k-mesh) and 22 s (576 k-points) on 16 vCPUs."]}}